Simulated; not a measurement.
{"formula": "Sr4Cu2O7", "space_group": "P2_1/c", "property": "point defect", "of": {"defect": "O vacancy", "site": ["O", "4e", 0.0007, 0.5066, 0.7749]}, "method": {"name": "DD-RSH-CAM supercell at one k-point, with the atoms held where r²SCAN left them after a search in PBEsol, and corrected for its size", "program": "VASP 6.6.1, with our DFT code for the band gap and the permittivities, and pydefect 0.10.1 for the correction", "known_error": "Seven anion vacancies' levels were 0.2 eV from measured ones on average."}, "notes": ["The remaining notes are on the crystal's structure and ground state.", "In our tests on oxides and fluorides of Cu or Ag that is beyond divalent, the gap in r²SCAN was typically 45 to 65% narrower than HSE06's, which may itself be too wide."], "caution": "Some of these results are doubtful; see the notes after them.", "values": {"host_band_gap_eV": 3.27, "stable_charges": null, "transition_levels": [{"charges": "+1/0", "above_valence_band_eV": null, "below_conduction_band_eV": null}]}, "structure": {"cell": {"a": 6.711, "b": 5.449, "c": 10.74, "beta": 113.7}, "sites": [["Sr", "4e", 0.2876, 0.2247, 0.2051], ["Sr", "4e", 0.2876, 0.7339, 0.4397], ["Cu", "4e", 0.0006, 0.2437, 0.3831], ["O", "2a", 0, 0, 0], ["O", "4e", 0.0007, 0.5066, 0.7749], ["O", "4e", 0.3081, 0.7277, 0.1892], ["O", "4e", 0.3092, 0.2361, 0.4646]], "relaxed_in": "r²SCAN", "starting_structure": "a calculated one from the Materials Project"}, "ground_state": {"method": "r²SCAN", "program": "our DFT code", "energy_above_hull_meV_per_atom": 0, "magnetic_order": "none"}, "notes_on_the_results": {"notes": ["Charges from +2 to 0 were calculated, in a supercell of 104 atoms whose images lie 10.9 Å apart. There, at one mean-value k-point, away from Γ, VASP relaxed eight defect structures with PBEsol, and then, with r²SCAN, the best at each charge that the defect held. A relaxation stops, often at its first step in the second functional, once it is predicted to gain under 4 meV more in the first or 8 meV in the second, and that gain is counted. One that runs out of steps may have up to 50 meV left. The size correction (after Kumagai and Oba) uses a static permittivity of 11.6 to 16.5 by axis. Of three sites it is on the one that is lowest at a charge of +2, by 0.57 and 0.72 eV in PBEsol. Its other charges were started only there, and on another site its levels may differ. Of the four sites that O has, only three were calculated.", "VASP then ran DD-RSH-CAM on three of the defect's structures and on the perfect cell, with the atoms held. Those are the states that were stable in r²SCAN or might become so, and the hybrid hasn't tested any other charge. The valence-band top is the perfect cell's highest level, moved by r²SCAN's step from its k-point to the true top, and the gap of 3.3 eV is DD-RSH-CAM's by our DFT code. DD-RSH-CAM's share of exact exchange falls from 100% at short range to 15% at long range, which is the inverse of the crystal's electronic permittivity, and is half way between at 0.4 Å. In our tests DD-RSH-CAM gives Cu₂O its measured gap, but makes those of CuCl, CuBr and CuI 0.5 to 0.8 eV too wide.", "As the Fermi level rises through the gap, the defect's charge seems to go from +1 to 0. (+1/0) isn't settled: at a charge of 0, a further electron may well be held like the one before it, but this method can't show by how much. It isn't known whether the defect can turn negative.", "Counting from the valence-band top, the study from r²SCAN's energies, in HSE06's gap of 2.2 eV, has (+1/0) at 1.28 eV. That puts (+1/0) 0.89 eV below HSE06's conduction-band bottom.", "At a charge of +1, with one unpaired electron, its 2 nearest Cu (at first 1.79 to 2.17 Å away) move about 0.05 Å inwards.", "At a charge of +1, DD-RSH-CAM leaves a force of 1.6 eV/Å, net of any in the perfect cell, on an atom, so that state might gain up to some tenths of an eV by relaxing.", "At a charge of +1 the host's own atoms have taken moments in the hybrid, which the runs without spin lack. That can make it far too stable, so these levels and energies can't be trusted.", "These further numbers aren't settled. By DD-RSH-CAM's own states, at +2, +1 and 0, (+1/0) lies 4.10 eV inside the conduction band. A level so far inside a band says little of the defect, since one of its two states is then far from the lowest at its charge."]}, "run_times": {"this_property": ["Our DFT code, r²SCAN DFPT permittivity and Born charges with their ground state (26 atoms, 72 k-points, further k-points of its own for the field's response): 43 s on 16 vCPUs (AMD EPYC).", "Our DFT code, RPA@r²SCAN dielectric matrix at one q-point with its ground state (26 atoms, 2 k-points, 1,500 empty bands, 150 eV screening cutoff): 49 s on 16 vCPUs (AMD EPYC).", "Our DFT code, DD-RSH-CAM single point (26 atoms, 50 k-points): 7.1 min on 16 vCPUs (AMD EPYC).", "Our DFT code, DD-RSH-CAM's screened stand-in single point with band energies (26 atoms, 50 k-points, bands at 5 k-points): 8.9 min on 16 vCPUs (AMD EPYC).", "Our DFT code, r²SCAN single point (26 atoms, 36 k-points): 17 s on 4 vCPUs (AMD EPYC).", "Our DFT code, HSE06 single point with band energies (26 atoms, 50 k-points, bands at 5 k-points): 6.5 min on 16 vCPUs (AMD EPYC).", "Our DFT code, r²SCAN single point with band energies (26 atoms, 64 k-points, bands at 4 k-points): 11 s on 16 vCPUs (Intel Xeon).", "Our DFT code, r²SCAN DFPT Γ-point phonons, permittivity and Born charges with their ground state (26 atoms, 72 k-points, further k-points of its own for the field's response): 2.9 min on 16 vCPUs (AMD EPYC).", "pydefect, finite-size charge corrections, 9 runs: 2 to 7 s each on 4 vCPUs (AMD EPYC), summing to 25 s.", "Its runs, timed or not, include those on the perfect crystal, and the semilocal search for the defect's structures."]}}